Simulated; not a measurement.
{"formula": "YCrO4", "space_group": "I4_1/a", "property": "electric field gradients and quadrupole couplings", "method": {"name": "r²SCAN+U (U = 1 eV on Cr)", "program": "dft", "known_error": "In our tests on 74 crystals, none a known magnet or with a U, 83 quadrupole couplings lay typically 10% from the measured ones, but small ones can be far off, and in four salts with nearly degenerate d orbitals Fe's Mössbauer splittings were mostly 1.6 to 3 times too large."}, "notes": ["The gradients are for atoms at rest. Vzz is the tensor's principal value of largest size. A coupling is the size of eQVzz/h, for the isotope's tabulated quadrupole moment Q (Stone, IAEA, INDC(NDS)-0833, 2021).", "The gradients are those of the magnetic state, whose order, uneven filling of the orbitals or slight distortion can give a site a gradient or an asymmetry that the structure's symmetry forbids. Where it makes a site's atoms differ, the largest is given. An NQR line leaves out the hyperfine field of that order, which would split it.", "The remaining notes are on the crystal's structure and ground state.", "A real form can lie above another if it is made at high pressure or temperature. DFT can also misrank two forms, as r²SCAN puts rutile above anatase, and hcp Co above bcc.", "r²SCAN+U can choose the wrong magnetic order, or give one to a crystal that really has none."], "caution": "The crystal's structure or ground state is in some doubt; see the notes after the results.", "values": {"sites": {"Y": {"Vzz_1e21_V_per_m2": -1.53, "asymmetry": 0.0}, "Cr": {"Vzz_1e21_V_per_m2": -4.38, "asymmetry": 0.0, "isotope": "53Cr", "quadrupole_coupling_size_MHz": 15.9, "highest_NQR_line_MHz": 7.95}, "O": {"Vzz_1e21_V_per_m2": 5.22, "asymmetry": 0.68, "Vzz_axis": "towards a neighbouring Cr", "isotope": "17O", "quadrupole_coupling_size_MHz": 3.23, "highest_NQR_line_MHz": 0.902}}}, "structure": {"origin_choice": 2, "cell": {"a": 5.002, "c": 11.254}, "sites": [["Y", "4a", 0, 0.25, 0.125], ["Cr", "4b", 0, 0.25, 0.625], ["O", "16f", 0.1428, 0.0069, 0.2976]], "relaxed_in": "r²SCAN+U (U = 1 eV on Cr)", "starting_structure": "a calculated one from the Materials Project"}, "ground_state": {"method": "r²SCAN+U", "program": "dft", "energy_above_hull_meV_per_atom": 10, "magnetic_order": "antiferromagnetic", "kind_of_order_is_decided_in_this_method": false}, "notes_on_the_results": {"notes": ["By Löwdin's projections, O's p orbital along the axis of Vzz holds 1.52 electrons, and the two across it 1.67 each on average. These counts move charge from anions to cations, so they compare only between sites with like neighbours, and to about 0.03 electron. In our tests an imbalance of under 0.2 electron followed the gradient poorly.", "The remaining notes are on the crystal's structure and ground state.", "The crystal lies 10 meV per atom above another structure of this formula, a measured one (COD 1008143) in space group I4_1/amd.", "The magnetic order is undecided, since the lowest states are too close to rank with confidence.", "The gap depends on the order: in r²SCAN+U and on the same k-points, another state, with a net moment of 1.0 μB per formula unit, has a gap that is 0.28 eV narrower.", "The electrons with a U may settle in several states, and this is the lowest that a search found in this cell.", "In our tests on oxides of tetravalent or pentavalent Cr, so narrow a gap in r²SCAN with a U was typically a quarter of HSE06's. So it may be several times too narrow, though the only one that we could set against measurement was too wide."]}, "run_times": {"this_property": ["r²SCAN+U single point with electric field gradients (12 atoms, 256 k-points, spin-polarised): 55 s on 4 vCPUs (AMD EPYC).", "r²SCAN+U single point (12 atoms, 256 k-points, spin-polarised): 55 s on 4 vCPUs (AMD EPYC).", "Together these used 7.3 vCPU-minutes."]}}